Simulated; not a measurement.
{"formula": "Ba2PtNpO6", "space_group": "C2/m", "property": "Bader charges", "method": {"name": "r²SCAN+U (U = 1 eV on Np), with Bader's analysis of the density", "program": "our DFT code", "known_error": "In our tests on over 100 crystals, our DFT code's and VASP's mean charges of an element differed by 0.01 e in the median, and by about 0.3 e at most, in perchlorates, where our DFT code's match a calculation with all the electrons."}, "notes": ["A Bader charge is not an oxidation state: in a salt it's usually smaller, and in an alloy it also counts how the atoms share the space.", "Our own script averages the atoms' charges, and gives any maximum of the density on a bond between two like atoms of a non-metal or metalloid to those atoms.", "The values leave out spin–orbit coupling.", "The remaining notes are on the crystal's structure and ground state.", "The ground state's moments on neptunium are the spins alone, without the orbital moments that spin–orbit coupling brings. The real moments on neptunium, and their order, may be quite different, or they may vanish.", "r²SCAN+U can choose the wrong magnetic order, or give one to a crystal that really has none."], "caution": "The crystal's structure or ground state is in some doubt; see the notes after the results.", "structure": {"cell": {"a": 11.35, "b": 5.741, "c": 5.446, "beta": 113.21}, "sites": [["Ba", "4i", 0.2341, 0, 0.7164], ["Pt", "2a", 0, 0, 0], ["Np", "2d", 0, 0.5, 0.5], ["O", "4i", 0.3204, 0, 0.2446], ["O", "8j", 0.0595, 0.2406, 0.2923]], "relaxed_in": "r²SCAN+U (U = 1 eV on Np)", "starting_structure": "a calculated one from the Alexandria database"}, "values": {"mean_charges_e": {"Ba": 1.6, "Pt": 0.89, "Np": 2.75, "O": -1.14}, "mean_basin_volumes_Å3": {"Ba": 23.6, "Pt": 19.9, "Np": 14.1, "O": 13.7}}, "ground_state": {"method": "r²SCAN+U", "program": "our DFT code", "energy_above_hull_meV_per_atom": 38, "magnetic_order": "antiferromagnetic", "kind_of_order_is_decided_in_this_method": false}, "notes_on_the_results": {"notes": ["The remaining notes are on the crystal's structure and ground state.", "The magnetic order is undecided, since the lowest states are too close to rank with confidence.", "The gap depends on the order: in r²SCAN+U and on the same k-points, another state, with a net moment of 1.0 μB per formula unit, has a gap that is 0.14 eV narrower."]}, "run_times": {"this_property": ["Our DFT code, r²SCAN+U single point with Bader charges (20 atoms, 128 k-points, spin-polarised): 47 s on 16 vCPUs (AMD EPYC)."]}}